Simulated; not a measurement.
{"formula": "LiYb2Cl5", "space_group": "C2/c", "property": "phonon spectrum", "method": {"name": "harmonic phonons by finite displacements in r²SCAN", "program": "The DFT code for the forces and phonopy 4.13 for the interpolation, with our own scripts for the force constants and sums", "known_error": "In our tests of r²SCAN on insulators without moments, the highest optical frequency at Γ, without any longitudinal shift, was typically 1.3% from the measured one (91 crystals) and the entropy at 298 K 1.2% (62), with nine in ten within about 6 and 4%, but one soft polar mode was 30% too low."}, "notes": ["The force constants are from frozen waves at 6 distinct wavevectors, on a superlattice that is at least 12 Å across.", "The LO–TO splitting is from Born charges and ε∞ found by perturbation theory with r²SCAN.", "The optical frequencies at Γ are without the shift of the longitudinal modes.", "The sums over the modes are given whether or not the crystal survives to each temperature, and leave out anharmonicity and thermal expansion.", "An instability between the calculated wavevectors could be missed, as could a weak one to a uniform strain.", "The Debye temperature is that of a Debye spectrum with the same mean frequency, and can lie far from the usual one, which rests on the sound waves.", "The dispersion's lines are in the reciprocal axes of the conventional cell, and run from Γ up to the wave that doubles the primitive cell. A point with * is interpolated, which is least sure for the lowest branches, and can make a real mode imaginary. At ζ = 0 the longitudinal modes have their shift for that direction.", "Wavevectors q are in the reciprocal axes of the conventional cell.", "The values leave out spin–orbit coupling.", "The remaining notes are on the crystal's structure and ground state.", "r²SCAN binds trivalent Yb too weakly, by about 0.6 eV for each Yb atom beyond its usual error, and divalent YbCl₂ by 0.4, in our tests against measurement.", "r²SCAN puts ytterbium's filled 4f states too high, so the real gap may be much wider than r²SCAN's.", "With spin–orbit coupling a gap in r²SCAN is usually too narrow, so it needn't be nearer the real one than the gap without."], "structure": {"cell": {"a": 15.224, "b": 6.469, "c": 7.112, "beta": 95.66}, "sites": [["Li", "4c", 0.25, 0.25, 0], ["Yb", "8f", 0.1036, 0.2257, 0.5697], ["Cl", "4e", 0, 0.0681, 0.25], ["Cl", "8f", 0.0915, 0.3812, 0.925], ["Cl", "8f", 0.219, 0.0727, 0.3159]], "relaxed_in": "r²SCAN", "starting_structure": "a calculated one from the Materials Project"}, "values": {"has_imaginary_modes": false, "highest_frequency_cm-1": 340, "optical_frequencies_at_gamma_cm-1": [48, 48, 54, 60, 63, 77, 78, 78, 81, 86, 91, 107, 119, 119, 124, 128, 131, 133, 139, 140, 144, 150, 155, 157, 164, 167, 173, 184, 187, 191, 197, 200, 202, 204, 206, 214, 220, 229, 231, 235, 241, 244, 245, 313, 323], "highest_longitudinal_frequency_at_gamma_cm-1": 340, "frequencies_at_zone_boundary_cm-1": {"q = (1, 0, 0)": [32, 36, 39, 48, 55, 56, 56, 58, 67, 68, 75, 82, 93, 101, 112, 117, 120, 124, 132, 133, 135, 137, 139, 139, 144, 160, 160, 164, 167, 178, 185, 192, 193, 196, 200, 203, 203, 208, 215, 227, 233, 235, 235, 239, 244, 272, 322, 324], "q = (1, 0, 1/2)": [36, 36, 44, 44, 52, 52, 63, 63, 73, 73, 80, 80, 99, 99, 104, 104, 120, 120, 128, 128, 135, 135, 143, 143, 158, 158, 168, 168, 173, 173, 182, 182, 188, 188, 198, 198, 212, 212, 230, 230, 232, 232, 246, 246, 256, 256, 318, 318], "q = (1/2, 1/2, 0)": [36, 40, 44, 47, 52, 53, 55, 62, 74, 75, 78, 81, 93, 101, 111, 120, 124, 128, 128, 135, 135, 137, 138, 140, 149, 153, 154, 164, 167, 171, 182, 185, 190, 197, 201, 203, 207, 210, 212, 221, 232, 234, 246, 246, 247, 262, 321, 324], "q = (1/2, 1/2, 1/2)": [38, 42, 42, 44, 51, 51, 57, 58, 70, 76, 81, 86, 99, 101, 108, 112, 117, 124, 129, 132, 135, 137, 138, 141, 153, 157, 164, 166, 172, 182, 184, 186, 190, 192, 194, 201, 205, 208, 214, 214, 231, 235, 239, 244, 244, 260, 326, 328], "q = (0, 0, 1/2)": [40, 40, 46, 46, 53, 53, 67, 67, 73, 73, 76, 76, 88, 88, 107, 107, 122, 122, 129, 129, 139, 139, 140, 140, 160, 160, 168, 168, 175, 175, 184, 184, 190, 190, 198, 198, 212, 212, 228, 228, 228, 228, 244, 244, 251, 251, 322, 322]}, "dispersion_cm-1": {"(ζ, 0, 0)": {"ζ = 0": [0, 0, 0, 48, 48, 60, 60, 63, 77, 78, 78, 86, 91, 105, 116, 119, 119, 124, 131, 133, 134, 139, 140, 144, 150, 155, 157, 166, 167, 178, 184, 187, 191, 200, 202, 204, 206, 212, 217, 220, 229, 232, 235, 241, 244, 268, 323, 324], "ζ = 1/2*": [18, 23, 34, 43, 52, 58, 58, 62, 72, 72, 80, 83, 91, 105, 112, 118, 123, 123, 131, 131, 135, 135, 139, 141, 146, 159, 160, 164, 167, 183, 184, 190, 194, 197, 198, 201, 204, 212, 215, 224, 234, 234, 235, 237, 245, 270, 323, 324], "ζ = 1": [32, 36, 39, 48, 55, 56, 56, 58, 67, 68, 75, 82, 93, 101, 112, 117, 120, 124, 132, 133, 135, 137, 139, 139, 144, 160, 160, 164, 167, 178, 185, 192, 193, 196, 200, 203, 203, 208, 215, 227, 233, 235, 235, 239, 244, 272, 322, 324]}, "(0, ζ, 0)": {"ζ = 0": [0, 0, 0, 48, 48, 54, 60, 63, 77, 78, 81, 81, 86, 104, 107, 119, 119, 126, 128, 131, 133, 140, 144, 149, 151, 155, 157, 164, 167, 173, 186, 191, 193, 197, 200, 202, 204, 210, 214, 220, 231, 235, 240, 244, 245, 261, 313, 340], "ζ = 1/2*": [37, 40, 43, 46, 48, 52, 60, 64, 68, 74, 78, 84, 88, 109, 109, 118, 126, 127, 128, 135, 136, 138, 140, 142, 146, 152, 153, 164, 167, 172, 176, 183, 195, 199, 199, 205, 208, 209, 212, 221, 232, 233, 244, 246, 252, 259, 320, 325], "ζ = 1": [32, 36, 39, 48, 55, 56, 56, 58, 67, 68, 75, 82, 93, 101, 112, 117, 120, 124, 132, 133, 135, 137, 139, 139, 144, 160, 160, 164, 167, 178, 185, 192, 193, 196, 200, 203, 203, 208, 215, 227, 233, 235, 235, 239, 244, 272, 322, 324]}, "(0, 0, ζ)": {"ζ = 0": [0, 0, 0, 48, 48, 57, 60, 63, 77, 78, 78, 83, 86, 91, 109, 119, 119, 124, 131, 133, 136, 139, 140, 144, 150, 155, 162, 167, 170, 175, 184, 187, 191, 200, 202, 202, 204, 206, 220, 228, 229, 235, 240, 241, 244, 274, 321, 323], "ζ = 1/4*": [24, 25, 41, 47, 48, 55, 62, 64, 73, 74, 80, 81, 84, 95, 108, 113, 118, 122, 129, 133, 138, 138, 141, 146, 152, 159, 164, 168, 176, 178, 181, 183, 187, 195, 198, 203, 209, 211, 221, 228, 229, 231, 242, 242, 244, 267, 321, 323], "ζ = 1/2": [40, 40, 46, 46, 53, 53, 67, 67, 73, 73, 76, 76, 88, 88, 107, 107, 122, 122, 129, 129, 139, 139, 140, 140, 160, 160, 168, 168, 175, 175, 184, 184, 190, 190, 198, 198, 212, 212, 228, 228, 228, 228, 244, 244, 251, 251, 322, 322]}}, "density_of_states": {"bin_width_cm-1": 20, "percent_of_modes": [0, 4, 11, 8, 6, 7, 12, 7, 9, 10, 9, 7, 6, 1, 0, 1, 3]}, "mean_frequency_cm-1": 151, "mean_frequency_by_element_cm-1": {"Li": 247, "Yb": 73, "Cl": 163}, "debye_temperature_of_the_mean_frequency_K": 290, "widest_gap_cm-1": 39, "branch_groups": [{"branches": 46, "range_cm-1": [0, 274], "kinetic_energy_percent": {"Cl": 65, "Yb": 26}}, {"branches": 2, "range_cm-1": [313, 340], "kinetic_energy_percent": {"Li": 92}}], "zero_point_energy_meV_per_atom": 28.1, "vibrational_free_energy_meV_per_atom": {"50 K": 27, "100 K": 22, "200 K": 0, "298 K": -34, "600 K": -179, "1000 K": -432}, "vibrational_entropy_J_per_K_mol_atoms": {"50 K": 5.3, "100 K": 14.2, "200 K": 28.0, "298 K": 37.2, "600 K": 54.1, "1000 K": 66.8}, "isochoric_heat_capacity_J_per_K_mol_atoms": {"50 K": 8.7, "100 K": 16.9, "200 K": 22.2, "298 K": 23.6, "600 K": 24.6, "1000 K": 24.8}, "isochoric_specific_heat_at_298_K_J_per_g_K": 0.357, "mean_on_site_force_constant_N_per_m": {"Li": 27, "Yb": 74, "Cl": 61}, "rms_displacement_along_one_axis_at_298_K_Å": {"Li": 0.17, "Yb": 0.123, "Cl": 0.123}, "rms_displacement_along_one_axis_at_0_K_Å": {"Li": 0.105, "Yb": 0.041, "Cl": 0.059}, "rms_displacement_by_axis_at_298_K_Å": {"Li": {"a": 0.177, "b": 0.16, "c": 0.177}, "Yb": {"a": 0.135, "b": 0.124, "c": 0.106}, "Cl": {"a": 0.123, "b": 0.126, "c": 0.119}}}, "ground_state": {"method": "r²SCAN", "program": "dft", "energy_above_hull_meV_per_atom": 6, "magnetic_order": "none"}, "notes_on_the_results": {"notes": ["The zone's boundary is listed only where a wave doubles the cell. The softest mode there has 73% of its kinetic energy on Yb and 25% on Cl."]}, "run_times": {"this_property": ["r²SCAN single point (16 atoms, 96 k-points): 28 s on 4 vCPUs (AMD EPYC).", "r²SCAN single point, 117 runs: from 12 s (16 atoms, 96 k-points) to 60 s (32 atoms, 48 k-points) on 16 vCPUs (AMD EPYC), summing to 74 min.", "r²SCAN DFPT permittivity and Born charges with their ground state (16 atoms, 48 k-points, 48-point k-mesh for the field's response in a reduced basis): 3.6 min on 16 vCPUs (AMD EPYC).", "phonopy, phonon spectrum and thermal properties from given force constants (16 atoms): 5 s on 4 vCPUs (AMD EPYC).", "phonopy, phonon density of states from given force constants (16 atoms): 3 s on 4 vCPUs (AMD EPYC).", "phonopy, phonon dispersion from given force constants (16 atoms): 2 s on 4 vCPUs (AMD EPYC).", "Together these used 21 vCPU-hours."]}}